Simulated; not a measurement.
{"material": "amorphous SiO₂/largely crystalline HfO₂ with an oxide layer of 50% Ge and 50% Lu, at 10.9×10¹⁴ cations/cm²", "family": "thinner and thicker dipole layers between amorphous silica and largely crystalline hafnia", "design": {"dopant": "Ge", "codopant": "Lu", "share": 50, "cations": 12}, "added_cations_1e14_per_cm2": {"Ge": 5.44, "Lu": 5.44}, "method": "Learned potentials made this structure. NEP89 quenched the two films, and PET-MAD relaxed them, and then, with every mass set to 25 u, melted the middle of the stack at 5000 K, held it at 3200 K for 4.5 ps, cooled it to 1400 K in 9 ps and then to 100 K, and relaxed it. r²SCAN at 500 eV (PAW, Γ point, dipole correction) then relaxed it for up to 12 steps, towards 0.12 eV/Å. Atoms tagged 0 stayed where the potentials put them, and those tagged 2 moved as one body. The undoped stacks' and crystalline oxides' values were calculated beforehand in the DFT code, with the same PAW files. A threshold shift is the vacuum step of a blank, which is the same stack with a layer of HfO₂, less this stack's. The blank's layer has as many cations as this one. What HSE06 adds to the blank is taken from a blank with eight. No cell was tested for whether bonds still join the silica to the hafnia.", "check_against_measurements": "At this dose the method failed its check. With La, Al and Y, mean shifts from the blank were 0.37 V off, where predicting no shift gives 0.29, though the three came out in the measured order. From the stack with no layer, which wasn't the check's zero, they were 0.20 V off. The measured values were interpolated or scaled from other doses, and the other elements and quantities are unchecked at this one. No measured shift was compared for Ge. No measured shift was compared for Lu.", "limits": "There is no silicon channel, gate metal or fixed charge, and the layer was put at the interface by hand. The potentials have no explicit long-range electrostatics. PET-MAD's energies favour large dipoles more than r²SCAN's do, so it probably exaggerates differences between layers. The slab's free faces can set its gap. The melt's height is fixed by an assumed volume for each oxide, which the added thickness mostly repeats.", "note": "This is one small glass. Its step scatters from glass to glass by 0.6 to 1.2 V, depending on the layer, so only the mean of many is a prediction. A state's shares are as the DFT code divides it among the atoms, and another division would give other shares.", "zero_of_the_shifts": "The blank only adds HfO₂ to HfO₂, which should shift nothing, yet its vacuum step lies 0.41 ± 0.05 V from that of the stack with no layer, for an unknown cause. So the zero of these shifts is unsure by about that much, and those from the blank were mostly more negative than the measured ones. This layer's mean shift is negative from the blank and positive from the stack with no layer, so the calculation doesn't show which way it moves a threshold.", "threshold_shift_of_all_cells_V": {"mean": -0.181, "standard_error": 0.082, "cells": 127, "mean_from_the_stack_with_no_layer": 0.219}, "r2SCAN": {"vacuum_step_hafnia_less_silica_eV": -0.426, "slab_gap_eV": 3.077, "highest_filled_state_shares": {"O": 0.96, "Si": 0.0, "Hf": 0.04, "Ge": 0.0, "Lu": 0.0}, "lowest_empty_state_shares": {"O": 0.54, "Si": 0.05, "Hf": 0.01, "Ge": 0.4, "Lu": 0.01}, "threshold_shift_V": -0.92, "largest_force_left_eV_per_angstrom": 0.212, "dopants": {"Ge": {"effective_coordination_number": 3.96, "oxygen_bond_angstrom": 1.75, "share_of_its_oxygens_on_Si": 0.32, "share_of_its_oxygens_on_Hf": 0.41}, "Lu": {"effective_coordination_number": 5.5, "oxygen_bond_angstrom": 2.207, "share_of_its_oxygens_on_Si": 0.37, "share_of_its_oxygens_on_Hf": 0.44}}, "Si_O_Si_bridges": 39, "oxygens_on_one_Si": 18, "O_O_bonds": 0}, "HSE06_on_that_structure": {"vacuum_step_hafnia_less_silica_eV": -0.516, "slab_gap_eV": 4.246}, "structure_from_the_learned_potentials": {"cell_angstrom": [10.5, 10.5, 30.0], "elements": "O Si Si Si O O O Si O O O O O O O Si O O Si Si O O Si O O Si O O Si O Si O Si O Si O O O Si O O O O O Si Si O O O Si O O O O Si O O Si O O O O O Si O Si O Si Si Si O O O O Hf O O O Hf Hf O Hf O Hf Hf O O Hf O O O O Hf O O O O Hf Hf O O O Hf O O Hf O O O O Hf O Hf Hf O O Hf Hf Hf O O O O O O O O O Hf O O Hf Hf Hf Hf O O O O Hf O O O O O O Ge O O O O O Ge Lu O Lu Lu Ge O O Ge Ge O O O O O O Lu O O Lu Lu Ge O O O", "tags": "000101011001010100111011011100010111100000010000100101010111101011000101121212111112222212121112122222221121222112121211212212111121221211222111111111111111111111111111111111111", "positions_angstrom": [[7.743, 0.365, 5.361], [9.655, 6.299, 7.98], [7.18, 1.645, 6.236], [8.79, 6.828, 10.862], [1.966, 5.513, 5.564], [2.798, 3.898, 9.549], [10.245, 7.582, 7.195], [2.418, 9.669, 10.074], [1.941, 0.655, 10.59], [6.762, 8.245, 5.167], [7.498, 1.3, 7.814], [9.89, 1.004, 10.866], [8.402, 5.485, 7.33], [5.893, 9.483, 12.128], [0.429, 5.288, 7.902], [9.61, 0.348, 12.355], [3.124, 0.401, 6.588], [3.268, 7.054, 7.326], [0.688, 8.412, 12.118], [5.7, 6.987, 15.684], [8.503, 5.248, 10.993], [9.973, 4.476, 5.61], [4.048, 6.044, 11.083], [3.586, 9.776, 13.103], [5.882, 6.712, 7.154], [8.243, 0.924, 14.949], [7.435, 7.685, 11.018], [7.221, 10.082, 9.901], [1.796, 0.036, 7.458], [5.55, 1.588, 6.037], [4.544, 6.226, 7.912], [1.49, 8.532, 10.732], [3.195, 3.532, 8.004], [9.359, 6.963, 9.382], [1.815, 0.428, 16.086], [0.364, 9.889, 12.664], [9.276, 1.255, 13.657], [1.057, 1.199, 8.352], [6.973, 10.341, 8.363], [4.412, 6.795, 5.028], [4.245, 4.676, 7.53], [9.366, 8.758, 5.176], [4.045, 2.17, 8.113], [2.462, 6.272, 15.185], [7.913, 9.271, 5.756], [8.308, 4.665, 5.932], [7.144, 5.593, 5.129], [2.264, 9.379, 8.503], [6.163, 5.513, 14.958], [2.872, 6.86, 5.748], [5.365, 10.351, 8.005], [4.507, 6.348, 9.546], [7.734, 9.245, 7.405], [3.957, 9.515, 10.469], [6.051, 6.814, 5.542], [8.938, 5.585, 13.695], [7.751, 3.126, 5.906], [7.227, 9.268, 11.286], [9.925, 7.41, 11.867], [1.386, 1.862, 15.413], [0.459, 3.059, 10.058], [1.903, 3.441, 6.992], [0.346, 4.382, 12.223], [0.908, 4.65, 6.469], [8.825, 10.229, 15.878], [4.375, 8.999, 11.942], [0.64, 10.018, 6.487], [0.274, 8.526, 5.996], [4.538, 0.976, 7.155], [0.678, 1.45, 9.934], [1.712, 7.989, 5.358], [8.385, 9.836, 12.193], [7.46, 7.245, 18.265], [2.265, 5.801, 23.151], [8.572, 2.412, 21.035], [10.238, 2.306, 22.944], [1.057, 9.591, 15.402], [2.266, 9.301, 23.154], [1.049, 0.502, 19.534], [2.887, 5.865, 21.128], [2.252, 2.241, 19.444], [3.283, 2.258, 21.069], [7.811, 2.037, 18.995], [3.732, 9.3, 24.551], [6.396, 0.557, 23.45], [7.511, 2.308, 23.152], [4.984, 5.806, 22.967], [6.396, 7.555, 23.45], [6.394, 0.086, 17.44], [5.027, 0.554, 24.924], [4.163, 7.364, 20.715], [7.842, 4.057, 24.968], [8.491, 9.094, 21.065], [4.903, 9.35, 19.37], [1.642, 4.078, 21.374], [7.509, 9.307, 23.155], [10.219, 2.759, 17.682], [3.732, 2.3, 24.552], [8.988, 2.305, 24.532], [10.281, 7.556, 24.899], [7.84, 0.558, 24.967], [10.237, 5.804, 22.944], [3.731, 5.8, 24.549], [4.983, 9.306, 22.968], [1.475, 7.415, 21.352], [0.602, 7.703, 19.44], [2.584, 7.55, 24.968], [2.023, 0.536, 21.408], [2.584, 4.05, 24.967], [5.027, 7.552, 24.925], [1.152, 0.55, 23.432], [10.211, 9.587, 20.177], [5.903, 7.616, 19.53], [1.152, 4.05, 23.43], [4.517, 0.661, 20.896], [2.583, 0.55, 24.972], [8.484, 5.784, 19.285], [8.988, 5.804, 24.532], [5.86, 4.186, 13.404], [2.114, 5.904, 19.331], [10.282, 4.052, 24.9], [9.208, 4.192, 20.295], [10.279, 0.555, 24.9], [5.027, 4.054, 24.926], [4.114, 4.206, 20.871], [4.984, 2.307, 22.969], [6.202, 5.491, 19.46], [2.155, 9.202, 19.541], [3.515, 9.368, 20.934], [6.796, 7.786, 21.292], [2.266, 2.299, 23.154], [7.76, 9.142, 17.232], [1.151, 7.551, 23.43], [8.988, 9.305, 24.532], [6.122, 0.583, 19.357], [7.511, 5.806, 23.153], [1.986, 4.046, 17.318], [6.816, 3.66, 21.337], [7.842, 7.555, 24.966], [6.396, 4.056, 23.45], [10.237, 9.305, 22.944], [1.299, 0.42, 17.581], [5.204, 2.504, 19.28], [9.272, 7.285, 20.452], [1.614, 7.761, 17.395], [8.047, 4.507, 17.518], [0.269, 8.386, 16.442], [10.081, 7.182, 15.405], [2.422, 5.632, 11.337], [7.603, 3.393, 12.775], [9.748, 8.708, 17.806], [10.234, 1.822, 20.238], [5.669, 3.975, 20.071], [2.919, 8.392, 14.716], [10.248, 5.953, 18.456], [8.473, 5.773, 15.757], [2.845, 6.012, 17.221], [8.984, 4.402, 12.444], [10.415, 4.359, 15.367], [4.931, 7.967, 14.702], [1.51, 4.265, 10.726], [0.813, 3.249, 16.326], [7.5, 9.422, 19.35], [4.88, 6.759, 17.088], [7.414, 0.609, 21.228], [4.753, 2.742, 13.885], [4.963, 4.952, 11.827], [4.176, 7.4, 11.955], [0.776, 3.953, 19.368], [1.562, 7.689, 13.22], [7.211, 7.644, 15.873], [4.789, 0.704, 14.3], [0.75, 5.876, 14.028], [8.446, 2.801, 17.537], [6.787, 0.576, 14.431], [8.147, 2.298, 15.888], [3.347, 0.054, 15.735]]}, "structure_after_r2SCAN": {"cell_angstrom": [10.5, 10.5, 30.0], "elements": "O Si Si Si O O O Si O O O O O O O Si O O Si Si O O Si O O Si O O Si O Si O Si O Si O O O Si O O O O O Si Si O O O Si O O O O Si O O Si O O O O O Si O Si O Si Si Si O O O O Hf O O O Hf Hf O Hf O Hf Hf O O Hf O O O O Hf O O O O Hf Hf O O O Hf O O Hf O O O O Hf O Hf Hf O O Hf Hf Hf O O O O O O O O O Hf O O Hf Hf Hf Hf O O O O Hf O O O O O O Ge O O O O O Ge Lu O Lu Lu Ge O O Ge Ge O O O O O O Lu O O Lu Lu Ge O O O", "tags": "000101011001010100111011011100010111100000010000100101010111101011000101121212111112222212121112122222221121222112121211212212111121221211222111111111111111111111111111111111111", "positions_angstrom": [[7.743, 0.365, 5.361], [9.655, 6.299, 7.98], [7.18, 1.645, 6.236], [8.909, 6.829, 10.954], [1.966, 5.513, 5.564], [2.816, 4.047, 9.476], [10.245, 7.582, 7.195], [2.615, 9.501, 10.06], [2.233, 0.511, 10.543], [6.762, 8.245, 5.167], [7.498, 1.3, 7.814], [10.185, 0.741, 10.917], [8.402, 5.485, 7.33], [6.07, 9.586, 12.118], [0.429, 5.288, 7.902], [9.94, 0.158, 12.448], [3.124, 0.401, 6.588], [3.268, 7.054, 7.326], [0.984, 8.173, 12.208], [6.337, 6.626, 15.686], [8.594, 5.306, 11.34], [9.973, 4.476, 5.61], [4.469, 5.881, 11.138], [3.795, 9.561, 13.018], [5.882, 6.712, 7.154], [8.819, 0.579, 15.136], [7.571, 7.727, 11.066], [7.323, 10.102, 9.891], [1.796, 0.036, 7.458], [5.55, 1.588, 6.037], [4.544, 6.226, 7.912], [1.801, 8.334, 10.81], [3.195, 3.532, 8.004], [9.342, 6.845, 9.419], [2.7, -0.084, 16.247], [0.647, 9.642, 12.755], [9.73, 1.026, 13.789], [1.057, 1.199, 8.352], [6.973, 10.341, 8.363], [4.412, 6.795, 5.028], [4.245, 4.676, 7.53], [9.366, 8.758, 5.176], [4.045, 2.17, 8.113], [3.063, 6.026, 15.321], [7.913, 9.271, 5.756], [8.308, 4.665, 5.932], [7.144, 5.593, 5.129], [2.264, 9.379, 8.503], [6.781, 5.152, 14.965], [2.872, 6.86, 5.748], [5.365, 10.351, 8.005], [4.634, 6.277, 9.551], [7.734, 9.245, 7.405], [4.189, 9.304, 10.336], [6.051, 6.814, 5.542], [9.529, 5.339, 14.078], [7.751, 3.126, 5.906], [7.436, 9.316, 11.294], [10.114, 7.381, 11.853], [2.179, 1.313, 15.578], [0.811, 2.859, 10.409], [1.903, 3.441, 6.992], [0.648, 4.498, 12.265], [0.908, 4.65, 6.469], [9.395, 9.745, 15.836], [4.616, 8.89, 11.835], [0.64, 10.018, 6.487], [0.274, 8.526, 5.996], [4.538, 0.976, 7.155], [0.918, 1.307, 10.008], [1.712, 7.989, 5.358], [8.584, 9.828, 12.233], [8.558, 6.62, 18.356], [3.646, 5.212, 23.455], [9.792, 1.855, 21.281], [11.619, 1.717, 23.249], [1.864, 9.07, 15.661], [3.647, 8.713, 23.458], [2.262, -0.06, 19.776], [4.072, 5.256, 21.352], [3.474, 1.668, 19.696], [4.532, 1.674, 21.314], [8.892, 1.508, 19.327], [5.112, 8.712, 24.856], [7.777, -0.031, 23.754], [8.892, 1.72, 23.456], [6.364, 5.218, 23.271], [7.777, 6.967, 23.754], [7.422, -0.368, 17.822], [6.407, -0.034, 25.228], [5.402, 6.755, 21.076], [9.223, 3.469, 25.272], [9.676, 8.551, 21.308], [6.061, 8.726, 19.703], [2.857, 3.505, 21.621], [8.889, 8.718, 23.459], [11.196, 2.221, 17.881], [5.112, 1.711, 24.856], [10.369, 1.717, 24.836], [11.661, 6.967, 25.203], [9.221, -0.03, 25.271], [11.618, 5.216, 23.248], [5.111, 5.212, 24.853], [6.364, 8.717, 23.272], [2.767, 6.88, 21.635], [1.805, 7.146, 19.802], [3.964, 6.961, 25.272], [3.204, -0.037, 21.675], [3.964, 3.462, 25.271], [6.408, 6.963, 25.229], [2.532, -0.038, 23.736], [11.415, 9.006, 20.428], [7.124, 7.05, 19.898], [2.532, 3.462, 23.734], [5.684, 0.012, 21.245], [3.964, -0.038, 25.276], [9.69, 5.236, 19.523], [10.369, 5.216, 24.836], [6.35, 3.97, 13.358], [3.326, 5.327, 19.546], [11.663, 3.464, 25.204], [10.389, 3.622, 20.485], [11.66, -0.033, 25.204], [6.408, 3.466, 25.23], [5.35, 3.65, 21.325], [6.365, 1.719, 23.273], [7.36, 4.938, 19.789], [3.358, 8.642, 19.798], [4.661, 8.734, 21.247], [8.075, 7.177, 21.614], [3.647, 1.711, 23.458], [8.644, 8.667, 17.364], [2.532, 6.963, 23.734], [10.368, 8.716, 24.836], [7.256, -0.016, 19.752], [8.891, 5.217, 23.457], [2.922, 3.504, 17.42], [8.097, 3.126, 21.655], [9.222, 6.966, 25.27], [7.777, 3.468, 23.754], [11.617, 8.717, 23.249], [2.438, -0.074, 17.803], [6.312, 1.928, 19.803], [10.458, 6.731, 20.704], [2.462, 7.318, 17.76], [9.065, 3.982, 17.838], [1.131, 7.901, 16.782], [10.765, 6.676, 15.899], [2.98, 5.282, 11.638], [8.118, 3.22, 12.859], [10.582, 8.532, 17.977], [11.432, 1.27, 20.441], [6.872, 3.438, 20.476], [3.538, 8.008, 14.567], [11.44, 5.4, 18.738], [9.01, 5.414, 16.165], [3.617, 5.551, 17.317], [9.353, 4.42, 12.64], [11.262, 3.811, 15.491], [5.562, 7.568, 14.67], [1.819, 4.186, 10.906], [1.68, 2.745, 16.464], [8.576, 8.773, 19.645], [5.589, 6.246, 17.073], [8.65, 0.022, 21.53], [5.27, 2.473, 13.744], [5.548, 4.872, 11.77], [4.577, 7.287, 11.962], [1.944, 3.336, 19.583], [1.822, 7.359, 13.279], [7.818, 7.268, 16.024], [5.376, 0.408, 14.126], [1.287, 5.519, 14.316], [9.425, 2.266, 17.816], [7.301, 0.432, 14.681], [8.942, 1.837, 16.207], [4.158, -0.44, 15.663]]}, "run_times": ["melt and quench of 2 cells with the learned potential PET-MAD, 64 runs (177 atoms): 4,263 to 6,006 s each on 4 vCPUs (AMD EPYC).", "r²SCAN relaxation, 127 runs (177 atoms): 154 to 1,325 s each on 16 vCPUs (AMD EPYC, Intel Xeon).", "HSE06 single point, 4 runs (177 atoms): 616 to 988 s each on 16 vCPUs (AMD EPYC, Intel Xeon).", "r²SCAN relaxation (177 atoms): 655 s on 16 vCPUs (Intel Xeon)."]}